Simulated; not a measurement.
{"property": "cleavage", "host": "Rh", "host_structure": "fcc", "plane": "(1 0 0)", "series": ["The cleavage of fcc Rh", "The cleavage of fcc crystals on (1 0 0)"], "definition": "The work of separation is the energy to part the crystal at a cut, per unit area, and so is the sum of the two new faces' energies. The rigid one moves the two sides apart with no atom relaxed, and the traction is its slope with the opening. The cut is the one with the lowest relaxed work that was found in the plane's own cell, and the lowest work also counts any wider cell that was searched. Griffith's toughness is the stress intensity at which a sharp mode-I crack on this plane releases the lowest work, by anisotropic elasticity in plane strain. It is given as a range over the directions of the crack's front. It leaves out lattice trapping and plastic flow, so a ductile metal's real toughness is far higher. The z axis is the plane's normal, so a slab's upper face is (1 0 0).", "method": "r²SCAN in VASP 6.6.1 (a patched build), on 9 atoms that are 17.1 Å thick, in a cell of 2.69 × 2.69 Å, with about 12.5 Å of vacuum once they're apart. The learned potential PET-MAD ranked 1 cut of the plane's own cell, and searched the lowest for other forms, in 32 relaxations from shakes and bursts of heat. It searched 2 doubled cells and the 2×2 one likewise, for reconstructions and stepped cuts, in 271 more. r²SCAN then relaxed the starts that are listed, and every value and structure here is DFT's. No atom was added or removed, and a reconstruction of a longer period would be missed. Proposed forms in which a layer peels off, or a whole dense plane of a clean face slides onto other sites, were left out, since in a metastable crystal they begin another phase. The slab's middle, with 3 of its atoms, was held as in the crystal. The rest was relaxed on 162 k-points, and the energy is on 441 k-points, with Methfessel–Paxton smearing of 0.16 eV and, where its faces differ, a dipole correction. A relaxation had that only if the slab has a gap and its two vacuum levels differ by over 1 eV. The closed cell has the same points in the plane, and its cut was opened by lengthening its third vector, with fewer points along that as it opens, which can move the curve's tail by up to 3% of the work. All values are from plane waves to 600 eV and the PAW dataset Rh_sv_GW. Stresses were corrected for the basis's Pulay stress. Moments, parallel on each face, were tried on any d elements among the atoms that lose bonds. A magnetic state is given if it's over 4 meV lower, so where moments are just setting in, a traction can be too high by a few per cent of the peak. PBEsol, RPBE and r²SCAN+rVV10 repeated the key energies, and the traction at r²SCAN's peak, as single points on its structures, strained to their own lattices, but for r²SCAN+rVV10, which is on r²SCAN's. The other functionals had the starting moments of r²SCAN's magnetic states, and tried no others. Bader's charges are from critic2. Neighbours are listed out to 3.28 Å, or to 1.22 times the nearest one's distance if that is more, and gaps are those on the k-mesh. There is no spin–orbit coupling, zero-point motion or temperature.", "known_errors": "The main method missed its check against published measurements, most of them taken from abstracts or at second hand: Griffith's toughness was off by 64% (1.3 MPa√m) at the median of 12 measured planes of metallic crystals, and too low in 9, as plastic flow adds to the real one, and the order was right in 60% of the pairs whose measurements differ by over 30%. The plane of lowest toughness was one that is seen to cleave most readily in 36 of 47 crystals. In a sample of planes, a finer k-mesh or a thicker slab moved the work by under 1%, but by 3% where a face reconstructs deeply. Single points in a second code, our DFT code, on the same structures gave most works within 2%, and all within about 4%. With dispersion a slab still attracts its images: twice the vacuum raised such functionals' works by up to 0.013 J/m², which is 3% of a layered crystal's. A harder search of the wider cells was then added wherever a wider form competes, except in metallic elements, but such a plane may have a still lower one. The traction is that of the cut of the lowest rigid work, and on the learned potential another cut's peak is over 10% lower in 4% of planes.", "rigid_work_of_separation_J_per_m2": {"r2SCAN": 5.44, "PBEsol": 5.82, "RPBE": 4.41, "r2SCAN+rVV10": 6.25}, "relaxed_work_of_separation_J_per_m2": {"r2SCAN": 5.31, "PBEsol": 5.69, "RPBE": 4.3, "r2SCAN+rVV10": 6.1}, "agreement_on_the_lowest_work": "The methods span 1.8 J/m², or 34% of their mean size.", "peak_traction_GPa": {"r2SCAN": 36.5, "PBEsol": 39.4, "RPBE": 31.1, "r2SCAN+rVV10": 39.0}, "agreement_on_the_traction": "The methods span 8.3 GPa, or 23% of their mean size.", "opening_at_the_peak_r2SCAN_ang": 0.54, "Griffith_toughness_r2SCAN_MPa_sqrt_m": [1.5, 1.52], "stiffness_along_the_normal_r2SCAN_GPa": 450, "cut": {"bonds_broken_in_the_cell": "4 Rh–Rh of 2.69 Å", "outermost_atoms": "1 Rh on both faces", "gap_between_its_atomic_planes_ang": 1.9, "bonds_broken_per_nm2": 55.4, "rigid_work_per_broken_bond_r2SCAN_eV": 0.61}, "perfect_crystal_r2SCAN": {"space_group": "Fm-3m (225)", "conventional_cell_to_which_the_indices_refer": {"a_ang": 3.8}, "atoms": [{"element": "Rh", "neighbours_ang": "12 Rh at 2.687", "bader_charge_e": 0.0}]}, "rigid_opening_r2SCAN": {"columns": ["opening_ang", "energy_J_per_m2", "traction_GPa"], "rows": ["0 | 0.0 | 0.02", "0.15 | 0.169 | 20.6", "0.3 | 0.57 | 31.6", "0.45 | 1.084 | 36.0", "0.54 | 1.412 | 36.5", "0.6 | 1.631 | 36.3", "0.8 | 2.331 | 33.2", "1.05 | 3.091 | 27.6", "1.4 | 3.915 | 19.7", "1.9 | 4.671 | 11.0", "2.6 | 5.169 | 4.16", "3.6 | 5.385 | 0.92", "apart | 5.44 | –"]}, "starts_on_the_coarser_mesh_r2SCAN": [{"start": "the rigid cut", "work_J_per_m2": 5.31, "ended": "as the one given"}, {"start": "a shake of the best", "work_J_per_m2": 5.31}], "relaxed_slab_r2SCAN": {"work_function_eV": 5.1, "outermost_atoms_of_either_face": [{"element": "Rh", "depth_ang": 0.0, "moved_outwards_ang": -0.07, "moved_sideways_ang": 0.0, "neighbours_ang": "4 Rh at 2.627, 4 Rh at 2.687", "bader_charge_e": -0.05}, {"element": "Rh", "depth_ang": 1.81, "moved_outwards_ang": 0.02, "moved_sideways_ang": 0.0, "neighbours_ang": "4 Rh at 2.627, 8 Rh at 2.688", "bader_charge_e": 0.05}], "structure": {"cell_ang": [[2.687, 0.0, 0.0], [0.0, 2.687, 0.0], [0.0, 0.0, 27.7]], "atoms_ang": ["Rh 1.344 1.344 6.317", "Rh 2.687 2.687 8.131", "Rh 4.031 4.031 10.035", "Rh 5.374 5.374 11.950", "Rh 6.718 6.718 13.850", "Rh 8.061 8.061 15.750", "Rh 9.405 9.405 17.666", "Rh 10.749 10.749 19.569", "Rh 12.092 12.092 21.384"]}}, "run_times": ["r²SCAN relaxation of the crystal, in VASP (1 atoms): 168 s on 16 vCPUs (AMD EPYC).", "a search of cuts and their faces on the learned potential PET-MAD (9 atoms): 83 s on 16 vCPUs (AMD EPYC).", "r²SCAN relaxation of a slab, in VASP (9 atoms): 719 s on 16 vCPUs (AMD EPYC).", "r²SCAN trial of moments, in VASP (9 atoms): 863 s on 16 vCPUs (AMD EPYC).", "r²SCAN relaxation of a slab, from a shake, in VASP (9 atoms): 1,654 s on 16 vCPUs (AMD EPYC).", "r²SCAN single point of the closed cell, in VASP (9 atoms): 337 s on 16 vCPUs (AMD EPYC).", "r²SCAN single point of a slab, in VASP, 2 runs (9 atoms): 588 to 1,317 s each on 16 vCPUs (AMD EPYC).", "r²SCAN single point of a partly opened cut, in VASP, 11 runs (9 atoms): 431 to 1,101 s each on 16 vCPUs (AMD EPYC, Intel Xeon).", "PBEsol relaxation of the crystal, in VASP (1 atoms): 27 s on 16 vCPUs (AMD EPYC).", "PBEsol single point of the closed cell, in VASP (9 atoms): 155 s on 16 vCPUs (Intel Xeon).", "PBEsol single point of a slab, in VASP, 2 runs (9 atoms): 293 to 329 s each on 16 vCPUs (AMD EPYC, Intel Xeon).", "PBEsol single point of a partly opened cut, in VASP (9 atoms): 323 s on 16 vCPUs (AMD EPYC).", "RPBE relaxation of the crystal, in VASP (1 atoms): 35 s on 16 vCPUs (AMD EPYC).", "RPBE single point of the closed cell, in VASP (9 atoms): 255 s on 16 vCPUs (AMD EPYC).", "RPBE single point of a slab, in VASP, 2 runs (9 atoms): 239 to 304 s each on 16 vCPUs (AMD EPYC).", "RPBE single point of a partly opened cut, in VASP (9 atoms): 472 s on 16 vCPUs (AMD EPYC).", "r²SCAN+rVV10 single point of the closed cell, in VASP (9 atoms): 372 s on 16 vCPUs (Intel Xeon).", "r²SCAN+rVV10 single point of a slab, in VASP, 2 runs (9 atoms): 753 to 950 s each on 16 vCPUs (AMD EPYC).", "r²SCAN+rVV10 single point of a partly opened cut, in VASP (9 atoms): 1,225 s on 16 vCPUs (AMD EPYC).", "a search of faces in a wider cell on the learned potential PET-MAD, 3 runs (18 to 36 atoms): 157 to 708 s each on 16 vCPUs (AMD EPYC).", "r²SCAN phonons and stiffness of the unstrained crystal, in VASP (32 atoms): 3,901 s on 32 vCPUs (AMD EPYC)."]}